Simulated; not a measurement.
{"formula": "RaFeAsO", "space_group": "P4/nmm", "property": "electric field gradients and quadrupole couplings", "method": {"name": "r²SCAN", "program": "dft", "known_error": "In our tests on 74 crystals, none a known magnet or with a U, 83 quadrupole couplings lay typically 10% from the measured ones, but small ones can be far off, and in four salts with nearly degenerate d orbitals Fe's Mössbauer splittings were mostly 1.6 to 3 times too large."}, "notes": ["The gradients are for atoms at rest. Vzz is the tensor's principal value of largest size. A coupling is the size of eQVzz/h, for the isotope's tabulated quadrupole moment Q (Stone, IAEA, INDC(NDS)-0833, 2021).", "We haven't compared a gradient at Ra with measurement, so the known error doesn't cover it.", "The gradients are those of the magnetic state, whose order, uneven filling of the orbitals or slight distortion can give a site a gradient or an asymmetry that the structure's symmetry forbids. Where it makes a site's atoms differ, the largest is given. An NQR line leaves out the hyperfine field of that order, which would split it.", "The values leave out spin–orbit coupling.", "The remaining notes are on the crystal's structure and ground state.", "Nearly all the compounds of Ra from which the hull is built are copies of like elements' compounds, so a missing competing phase is likelier than usual.", "In square sheets of Fe in tetrahedra, r²SCAN gives moments that are too large, and often a gap. Real crystals with such sheets are mostly metals, with smaller moments or, as in FeSe and LiFeAs, no magnetic order.", "r²SCAN can give a metal moments that are too large, or that the real one lacks, and can choose the wrong order."], "caution": "Some of these results are doubtful; see the notes after them.", "structure": {"origin_choice": 2, "cell": {"a": 4.207, "c": 10.771}, "sites": [["Ra", "2c", 0.25, 0.25, 0.3652], ["Fe", "2a", 0.75, 0.25, 0], ["As", "2c", 0.25, 0.25, 0.8849], ["O", "2b", 0.75, 0.25, 0.5]], "relaxed_in": "r²SCAN", "starting_structure": "a guess, made by putting other elements into another crystal's structure, with its cell estimated from like compounds, by learned potentials and a fit to DFT's volumes"}, "values": {"sites": {"Ra": {"Vzz_1e21_V_per_m2": 6.16, "asymmetry": 0.05}, "Fe": {"Vzz_1e21_V_per_m2": 3.57, "asymmetry": 0.0}, "As": {"Vzz_1e21_V_per_m2": -4.14, "asymmetry": 0.01, "Vzz_axis": "along c", "isotope": "75As", "quadrupole_coupling_size_MHz": 31.1, "highest_NQR_line_MHz": 15.6}, "O": {"Vzz_1e21_V_per_m2": -0.51, "asymmetry": 0.0, "isotope": "17O", "quadrupole_coupling_size_MHz": 0.314, "highest_NQR_line_MHz": 0.094}}}, "ground_state": {"method": "r²SCAN", "program": "dft", "energy_above_hull_meV_per_atom": 283, "magnetic_order": "ferrimagnetic"}, "notes_on_the_results": {"notes": ["By Löwdin's projections, As's p orbital along the axis of Vzz holds 1.36 electrons, and the two across it 1.31 each on average. These counts move charge from anions to cations, so they compare only between sites with like neighbours, and to about 0.03 electron. In our tests an imbalance of under 0.2 electron followed the gradient poorly.", "At Ra, Fe and O, a coarser mesh of k-points may change the gradient by up to a quarter, or by 0.04 × 10²¹ V/m² where it is small."]}, "run_times": {"this_property": ["r²SCAN single point with electric field gradients, 2 runs (8 atoms, spin-polarised): 4.3 min (968 k-points) and 14 min (2,000 k-points) on 4 vCPUs (Intel Xeon).", "r²SCAN single point (8 atoms, 432 k-points, spin-polarised): 1.9 min on 4 vCPUs (Intel Xeon).", "Together these used 82 vCPU-minutes."]}}